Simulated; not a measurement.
{"formula": "La2GaSi3", "space_group": "Pmm2", "property": "plasma frequency and Fermi velocity", "method": {"name": "r²SCAN", "program": "The DFT code and BoltzTraP2 26.3.1", "known_error": "In our tests on 28 metals, its plasma frequencies missed the measured ones by 13% in the median and were mostly too high, most of all in the magnets Fe and FeSn, at 1.7 and 2.6 times the measured."}, "notes": ["BoltzTraP2 interpolated the bands from 680 irreducible k-points. The sums over the Fermi surface are at 300 K, without spin–orbit coupling. The plasma frequency is Drude's, unscreened. All electrons are taken to have one mean free path λ, which isn't calculated. Correlations that make electrons heavier are left out."], "structure": {"cell": {"a": 4.199, "b": 4.444, "c": 7.109}, "sites": [["La", "1a", 0, 0, 0], ["La", "1c", 0.5, 0, 0.4884], ["Ga", "1b", 0, 0.5, 0.6605], ["Si", "1b", 0, 0.5, 0.3211], ["Si", "1d", 0.5, 0.5, 0.1663], ["Si", "1d", 0.5, 0.5, 0.8332]], "relaxed_in": "r²SCAN", "starting_structure": "a calculated one from the Alexandria database"}, "values": {"plasma_frequency_eV": 4.52, "rms_fermi_velocity_1e5_m_per_s": 5.77, "resistivity_times_mean_free_path_1e-16_ohm_m2": 15.0, "lowest_plasma_frequency_eV": 3.45, "highest_plasma_frequency_eV": 5.42, "resistivity_times_mean_free_path_along_best_axis_1e-16_ohm_m2": 11.4, "resistivity_times_mean_free_path_along_worst_axis_1e-16_ohm_m2": 22.6}, "ground_state": {"method": "r²SCAN", "program": "dft", "energy_above_hull_meV_per_atom": 27, "magnetic_order": "none"}, "notes_on_the_results": {"notes": ["The plasma frequency is 5.42 eV along a, 4.49 along c and 3.45 along b, with a root mean square of 4.52. On their own k-mesh, these sums have 0.52 states per eV and atom at the Fermi level.", "The resistivity times λ is 11.4 × 10⁻¹⁶ Ω m² along a, 14.7 along c and 22.6 along b, with a harmonic mean of 15.0."]}, "run_times": {"this_property": ["r²SCAN single point with band energies (6 atoms, 336 k-points, bands at 108 k-points): 15 s on 4 vCPUs (AMD EPYC).", "r²SCAN single point with band energies, 4 runs (6 atoms, 336 k-points): from 10 s (bands at 320 k-points) to 13 s (bands at 264 k-points) on 16 vCPUs (AMD EPYC), summing to 45 s.", "BoltzTraP2, band interpolation and Boltzmann transport, 3 runs (6 atoms, 4 bands): from 4 s (108 irreducible k-points) to 9 s (680 irreducible k-points) on 4 vCPUs (AMD EPYC), summing to 19 s.", "Together these used 14 vCPU-minutes."]}}